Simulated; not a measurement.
{"formula": "Sr2Ca2SbAsO", "space_group": "I4mm", "property": "band gap under pressure", "method": {"name": "r²SCAN+rVV10, from cells of slightly less and more volume with the shape and atoms relaxed, at 0 K", "program": "dft", "known_error": "In our tests of r²SCAN on nine mostly stiff crystals without moments, the gap's dE/d ln V was on average 1.0 eV from the measured one and its dE/dP 7 meV per GPa, though a soft crystal's error per GPa can be many times that."}, "notes": ["The slopes leave out spin–orbit coupling, which can change them.", "The remaining notes are on the crystal's structure and ground state.", "The gap in r²SCAN+rVV10 is typically 20 to 30% too narrow, by our tests.", "With spin–orbit coupling a gap in r²SCAN+rVV10 is usually too narrow, so it needn't be nearer the real one than the gap without."], "values": {"gap_slope_with_pressure_meV_per_GPa": -36.4, "gap_slope_with_log_volume_eV": 1.94, "least_direct_gap_slope_with_log_volume_eV": 2.06, "hydrostatic_bulk_modulus_GPa": 53.3}, "structure": {"cell": {"a": 4.679, "c": 16.557}, "sites": [["Sr", "2a", 0, 0, 0], ["Sr", "2a", 0, 0, 0.3387], ["Ca", "4b", 0, 0.5, 0.1601], ["Sb", "2a", 0, 0, 0.7981], ["As", "2a", 0, 0, 0.5336], ["O", "2a", 0, 0, 0.1564]], "relaxed_in": "r²SCAN+rVV10", "starting_structure": "a calculated one from the Open Quantum Materials Database"}, "ground_state": {"method": "r²SCAN+rVV10", "program": "dft", "energy_above_hull_meV_per_atom": 8, "band_gap_eV": 1.29, "band_gap_with_spin_orbit_eV": 1.14, "magnetic_order": "none"}, "notes_on_the_results": {"notes": ["With 2% less and more volume (steps of 0.02 in ln V), and the shape and atoms relaxed, the pressure changes by +1.11 and −1.02 GPa, which is a bulk modulus of 53.3 GPa. Each 1% of volume changes a by 0.29% and c by 0.41%.", "The r²SCAN+rVV10 gap changes by −40 meV when squeezed and by +38 meV when stretched, so dE/d ln V is 1.94 eV and dE/dP is −36.4 meV per GPa.", "The least direct gap changes by −42 meV when squeezed and by +40 meV when stretched, so its dE/d ln V is 2.06 eV and its dE/dP is −38.7 meV per GPa."]}, "run_times": {"this_property": ["r²SCAN+rVV10 relaxation in a fixed cell, 5 runs (7 atoms, 243 k-points): from 10 s (2 steps) to 17 s (5 steps) on 16 vCPUs (AMD EPYC), summing to 65 s.", "r²SCAN+rVV10 single point with band energies, 3 runs (7 atoms, 75 k-points): from 14 s (bands at 27 k-points) to 16 s (bands at 30 k-points) on 4 vCPUs (AMD EPYC), summing to 45 s.", "Together these used 20 vCPU-minutes."]}}